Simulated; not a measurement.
{"step": "HCOOH* + O* → HCOO* + OH*", "covered_by": "O*, 6 in the cell, or 5.9 a nm²", "face": "Ru(0001)", "about": "Part of a network of reactions for the thermal atomic layer deposition of Ru on itself. The slab was cut from the crystal at rev-vdW-DF2's lattice (a = 2.711, c = 4.276 Å), and is 6.4 Å thick, with its lowest 50% of atoms held. In rev-vdW-DF2's tests of this slab with Cl, CO and an adatom, a finer k-mesh than the energies' moved an energy of adsorption by up to 0.01 eV (0.5%), a wider cell (where the site was the same) by 0.01 eV (0.6%), and more held layers by 0.07 eV (3.3%), where the percentages are of those energies' mean size.", "method": "Plane-wave PAW DFT in our DFT code. rev-vdW-DF2 made the structures and vibrations, from starts that learned potentials proposed, and r²SCAN+rVV10, optB88-vdW and RPBE are single points on those structures. optB88-vdW is close kin to rev-vdW-DF2, so their agreement shows little. RPBE has no dispersion, so it binds large fragments too weakly, to the slab and to each other. A star marks what is adsorbed. Energies are electronic, with no zero-point energy unless they say so. PET-MAD ran with D3 dispersion. The slab is Ru64, with its lowest 32 atoms held, in a cell of 1.02 nm² by 22.5 Å, with a dipole correction. Its k-mesh is 2×2 shifted for structures and 3×3 shifted for energies, which are extrapolated from a Gaussian smearing of 0.2 eV. Each energy had a search for lower electronic states. rev-vdW-DF2's also tested for a magnet, and the other methods have spin only where it found one. In a bond or a structure the slab's atoms are marked (s) and the layer's (l), and z is from the slab's highest atom under the layer alone. Atoms count as bonded within 1.22 times the sum of their covalent radii plus 0.1 Å, and hollows of different stacking aren't told apart. Wavenumbers are with the slab held still, so by the reduced mass the stretch of a bond to one of its atoms is too low, by up to about half where that atom is much the lighter. The layer is held still too, so the stretch of a heavy atom's bond to one of its light atoms can be several times too low. The layer's copies are spectators, and whatever the equation names is added to them. Every structure has that same count, which stay whole on the slab but are arranged anew, and its energy is taken against the layer alone, as its own search arranged it, which needn't be the lowest way. What is added can squeeze the spectators into the rest of a small cell, which can cost more than on a wide face at this coverage. Only a metal atom that is added, bare or in a complex, may bond to spectators, and not if one of its ligands is their like. Any other bond to one counts as another species, and so as another step. Whether such a layer would form, or last at a process's temperature, isn't tested here. Each reactant and product is at its lowest found, in a cell of its own with the whole layer.", "the_layer_alone_in_rev-vdW-DF2": {"copies_by_their_bonds": {"O to 3 Ru": 6}}, "search": "The learned potential PET-MAD began 18 scans and 40 guesses with the bonds half made, tried tops in 80 further arrangements of the spectators, and refined the lowest. DFT tried 3 of its lowest paths, and a lower one may exist. Moves between sites, of the spectators too, are taken to be faster than the step.", "known_errors": ["Against 15 barriers of small molecules on Ru, Rh, Ir and NiAl, derived from measurements (three are those of functionals that match molecular beams, one of them RPBE), the mean absolute error was 0.41 eV (46% of the mean size) in rev-vdW-DF2, 0.50 (55%) in r²SCAN+rVV10, 0.35 (39%) in optB88-vdW and 0.16 (18%) in RPBE. On average rev-vdW-DF2 put the 7 from the gas 0.56 eV (77%) too low, the 5 splittings on the surface 0.29 eV (31%) too low and the 3 recombinations 0.28 eV (22%) too high. In rev-vdW-DF2, 29 differences between them of over 0.2 eV (0.87 on average) were 58% off, and 86% had the right sign. So rev-vdW-DF2 missed our pass mark (0.2 eV and 25%, with differences under 50% off and 85% right in sign). RPBE met it. Trends between faces are barely tested. No measured case had a halogen, a precursor or a large ligand, or was on Mo or a silicide.", "That check is of clean faces. Among spectators only two values were checked, water's binding among O on Ru and CO's barrier to burning among O on Rh (with 0.44 of a layer, against the measured 0.5), and the mean absolute error was 0.18 eV (20% of the mean size) in rev-vdW-DF2, 0.33 (37%) in r²SCAN+rVV10, 0.18 (21%) in optB88-vdW and 0.27 (30%) in RPBE. These are too few for a pass.", "A lower arrangement may exist. A fragment that is no step's reactant has seldom had such a start.", "Of 161 random states and tops on covered faces, a search twice as long from another seed found one lower by over 0.1 eV for 29 (18%), by 1.12 eV at most, and only a higher one for 25. It found one for 1 of the 2 that had none.", "In 14 random cases with no spin in the narrower cells, VASP's r²SCAN+rVV10 gave the saddles' heights over their two ends within 0.008 eV of this program's on average (1.0% of their mean size), and 0.04 eV at worst."], "outcome": "The top is a saddle that was converged on DFT's forces, with a negative curvature along its mode. DFT relaxations from its two sides gave the structures before and after it. Those could stop at 0.05 eV/Å, so either may be a shelf and no true minimum.", "top_above_the_reactants_eV": {"covered": {"rev-vdW-DF2": 0.31, "r²SCAN+rVV10": 0.32, "optB88-vdW": 0.3, "RPBE": 0.39, "range": "0.09 eV, 27% of their mean size (0.02 eV without RPBE)"}, "clean": {"r²SCAN+rVV10": 0.54, "optB88-vdW": 0.44, "RPBE": 0.45}}, "top_above_the_products_eV": {"covered": {"rev-vdW-DF2": 0.64, "r²SCAN+rVV10": 0.62, "optB88-vdW": 0.63, "RPBE": 0.58, "range": "0.06 eV, 10% of their mean size (0.02 eV without RPBE)"}, "clean": {"r²SCAN+rVV10": 0.96, "optB88-vdW": 0.81, "RPBE": 0.64}}, "reaction_energy_eV": {"covered": {"rev-vdW-DF2": -0.32, "r²SCAN+rVV10": -0.31, "optB88-vdW": -0.32, "RPBE": -0.19, "range": "0.13 eV, 46% of their mean size (0.01 eV without RPBE)", "signs": "agree"}, "clean": {"rev-vdW-DF2": -0.34, "r²SCAN+rVV10": -0.42, "optB88-vdW": -0.36, "RPBE": -0.19}}, "rise_of_the_top_from_the_clean_face_eV": {"r²SCAN+rVV10": 0.33, "RPBE": 0.54, "signs": "agree"}, "rates": {"about": "By transition-state theory, at kT/h over the highest in free energy of the top and the two sides, with no tunnelling, diffusion or count of equivalent paths. Where two fragments meet, a constant is per site, and is to be multiplied by both coverages. The adsorbate's atoms vibrate harmonically on a rigid slab, with imaginary modes and those under 50 cm⁻¹ raised to that, which understates the entropy of what is loosely bound. They leave out the layer's own vibrations and the entropy of its arrangements.", "°C": [200, 300, 400], "forward": {"rev-vdW-DF2_zero_point_change_to_the_top_eV": -0.13, "rev-vdW-DF2_prefactor_over_the_top_at_300_°C_per_s": "5.3e+12", "log10_rate_constant_per_s": {"rev-vdW-DF2": [10.8, 11.1, 11.4], "r²SCAN+rVV10": [10.7, 11.1, 11.4], "optB88-vdW": [10.8, 11.2, 11.5], "RPBE": [9.9, 10.5, 10.8], "range": [0.9, 0.7, 0.7], "range_without_RPBE": [0.1, 0.1, 0.1]}}, "backward": {"rev-vdW-DF2_zero_point_change_to_the_top_eV": -0.12, "rev-vdW-DF2_prefactor_over_the_top_at_300_°C_per_s": "1.1e+13", "log10_rate_constant_per_s": {"rev-vdW-DF2": [7.5, 8.4, 9.1], "r²SCAN+rVV10": [7.6, 8.6, 9.3], "optB88-vdW": [7.6, 8.5, 9.2], "RPBE": [8.0, 8.9, 9.5], "range": [0.5, 0.5, 0.4], "range_without_RPBE": [0.1, 0.2, 0.2]}}}, "in_rev-vdW-DF2": {"apart": {"HCOOH*": "O to 1 Ru", "O*": "O to 3 Ru", "OH*": "O to 3 Ru", "HCOO*": "O to 1 Ru (×2)"}, "along_the_path": {"before": {"eV_against_the_top_on_the_structures_mesh": -0.31, "parting_O4–H5_Å": 1.0, "forming_H5–O6_Å": 2.25, "bonded": "O to 1 Ru; O to 3 Ru"}, "top": {"eV_against_the_top_on_the_structures_mesh": 0.0, "parting_O4–H5_Å": 1.27, "forming_H5–O6_Å": 1.17, "bonded": "O to 1 Ru; O to 3 Ru"}, "after": {"eV_against_the_top_on_the_structures_mesh": -0.33, "parting_O4–H5_Å": 2.41, "forming_H5–O6_Å": 0.98, "bonded": "O to 1 Ru (×2); O to 3 Ru"}}, "at_the_top": {"bonds_to_the_slab_Å": {"O1–Ru(s)": [2.09], "O6–Ru(s)": [2.05, 2.06, 2.29]}, "own_bonds_Å": {"O1–C2": 1.27, "C2–H3": 1.11, "C2–O4": 1.26, "H5–O6": 1.17}, "bader_charge_e": -0.92, "bader_charges_e": {"O1": -1.13, "C2": 1.6, "H3": 0.08, "O4": -1.15, "H5": 0.64, "O6": -0.97}, "work_function_eV": {"the_layer_alone": 5.8, "with_it": 5.66}, "wavenumbers_cm-1": "696i 65 109 130 169 244 307 354 472 609 691 975 1151 1278 1323 1379 1619 2932", "to_the_nearest_spectators_Å": ["O6–O(l) 2.71", "O6–O(l) 2.81", "O1–O(l) 3.12"], "structure_Å": "O1 0.00 0.00 2.00; C2 -0.04 -0.81 2.98; H3 0.15 -0.33 3.96; O4 -0.24 -2.05 3.03; H5 -0.74 -2.88 2.20; O6 -1.19 -3.62 1.42; Ru(s) 0.03 0.12 -0.08; Ru(s) -2.65 -4.51 -0.11; Ru(s) 0.01 -4.47 -0.02; Ru(s) -1.26 -2.23 -0.09; O(l) -2.63 -1.34 1.09; O(l) -0.03 -6.16 1.11; O(l) 2.66 -1.38 1.13"}}, "run_times": ["a search for a fragment's layers with the learned potential PET-MAD (82 atoms): 707 s on 16 vCPUs (AMD EPYC).", "anneals by molecular dynamics, and relaxations with a learned potential, and not DFT (70 atoms): 83 s on one shared H100.", "relaxations with a learned potential, and not DFT (70 atoms): 1 s on one shared H100.", "rev-vdW-DF2 relaxation of a slab in our DFT code, 4 runs (70 atoms): 28 to 40 s each on 16 vCPUs (AMD EPYC).", "rev-vdW-DF2 single point on a slab in our DFT code, with a search for lower electronic states, 3 runs (70 to 76 atoms): 16 to 304 s each on 16 vCPUs (AMD EPYC).", "a search for a fragment's poses with the learned potential PET-MAD (69 atoms): 489 s on 16 vCPUs (AMD EPYC).", "a search for a step's saddles with the learned potential PET-MAD, 2 runs (70 to 76 atoms): 962 to 1,297 s each on 16 vCPUs (AMD EPYC).", "a search for a fragment's poses among spectators with the learned potential PET-MAD (75 atoms): 409 s on 16 vCPUs (Intel Xeon).", "rev-vdW-DF2 search for a saddle and its ends in our DFT code, with the learned potential PET-MAD choosing the steps (76 atoms): 697 s on 16 vCPUs (AMD EPYC).", "r²SCAN+rVV10 single point on a slab in our DFT code, with a search for lower electronic states, 2 runs (70 to 76 atoms): 106 to 853 s each on 16 vCPUs (AMD EPYC, Intel Xeon).", "optB88-vdW single point on a slab in our DFT code, with a search for lower electronic states, 2 runs (70 to 76 atoms): 38 to 47 s each on 16 vCPUs (AMD EPYC).", "RPBE single point on a slab in our DFT code, with a search for lower electronic states, 2 runs (70 to 76 atoms): 28 to 50 s each on 16 vCPUs (AMD EPYC).", "rev-vdW-DF2 force constants of an adsorbate by finite differences in our DFT code (76 atoms): 1,033 s on 16 vCPUs (Intel Xeon)."]}